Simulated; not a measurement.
{"formula": "LaAuGa", "space_group": "C2/m", "property": "plasma frequency and Fermi velocity", "method": {"name": "r²SCAN", "program": "The DFT code and BoltzTraP2 26.3.1", "known_error": "In our tests on 28 metals, its plasma frequencies missed the measured ones by 13% in the median and were mostly too high, most of all in the magnets Fe and FeSn, at 1.7 and 2.6 times the measured."}, "notes": ["BoltzTraP2 interpolated the bands from 1020 irreducible k-points. The sums over the Fermi surface are at 300 K, without spin–orbit coupling. The plasma frequency is Drude's, unscreened. All electrons are taken to have one mean free path λ, which isn't calculated. Correlations that make electrons heavier are left out."], "structure": {"cell": {"a": 10.813, "b": 4.622, "c": 7.893, "beta": 134.29}, "sites": [["La", "4i", 0.2358, 0, 0.2088], ["Au", "4i", 0.4683, 0, 0.7866], ["Ga", "4i", 0.0442, 0, 0.3882]], "relaxed_in": "r²SCAN", "starting_structure": "a guess, made by putting other elements into another crystal's structure, and relaxing or resizing it with learned potentials"}, "values": {"plasma_frequency_eV": 3.5, "rms_fermi_velocity_1e5_m_per_s": 4.52, "resistivity_times_mean_free_path_1e-16_ohm_m2": 20.4, "lowest_plasma_frequency_eV": 2.97, "highest_plasma_frequency_eV": 3.82, "resistivity_times_mean_free_path_along_best_axis_1e-16_ohm_m2": 17.1, "resistivity_times_mean_free_path_along_worst_axis_1e-16_ohm_m2": 25.6}, "ground_state": {"method": "r²SCAN", "program": "dft", "energy_above_hull_meV_per_atom": 44, "magnetic_order": "none"}, "notes_on_the_results": {"notes": ["The plasma frequency is 3.82 eV at 3° from [10−1], 3.65 along b and 2.97 at 21° from [101], with a root mean square of 3.50. On their own k-mesh, these sums have 0.54 states per eV and atom at the Fermi level.", "The resistivity times λ is 17.1 × 10⁻¹⁶ Ω m² at 11° from a, 20.2 along b and 25.6 at 11° from the normal to the ab plane, with a harmonic mean of 20.4.", "The remaining notes are on the crystal's structure and ground state.", "The crystal lies 44 meV per atom above another structure of this formula, one from Alexandria in space group Imm2."]}, "run_times": {"this_property": ["r²SCAN single point with band energies (6 atoms, 320 k-points, bands at 143 k-points): 53 s on 4 vCPUs (Intel Xeon).", "r²SCAN single point with band energies, 4 runs (6 atoms, 320 k-points): from 17 s (bands at 320 k-points) to 28 s (bands at 390 k-points) on 16 vCPUs (Intel Xeon), summing to 92 s.", "BoltzTraP2, band interpolation and Boltzmann transport, 3 runs (6 atoms, 4 bands): from 4 s (143 irreducible k-points) to 9 s (1,020 irreducible k-points) on 4 vCPUs (AMD EPYC), summing to 18 s.", "Together these used 29 vCPU-minutes."]}}